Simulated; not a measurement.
{"formula": "La3RhPdPtSn3", "space_group": "P-6", "property": "electric field gradients and quadrupole couplings", "method": {"name": "r²SCAN", "program": "our DFT code", "known_error": "These runs use's own PAW data, which differ from the ground state's."}, "notes": ["The gradients are for atoms at rest. Vzz is the tensor's principal value of largest size. A coupling is the size of eQVzz/h, for the isotope's tabulated quadrupole moment Q (Stone, IAEA, INDC(NDS)-0833, 2021).", "Spin–orbit coupling is left out, which can move the gradients at and beside Pt and Sn. In our tests it moved some heavy elements' by next to nothing, and Bi's in Bi₂Se₃ by over half.", "We haven't compared a gradient at Pt with measurement, so the known error doesn't cover it."], "caution": "Some of these results are doubtful; see the notes after them.", "structure": {"cell": {"a": 7.665, "c": 4.186}, "sites": [["La", "3j", 0.4159, 0.0034, 0], ["Rh", "1a", 0, 0, 0], ["Pd", "1d", "1/3", "2/3", 0.5], ["Pt", "1f", "2/3", "1/3", 0.5], ["Sn", "3k", 0.0029, 0.7586, 0.5]], "relaxed_in": "r²SCAN", "starting_structure": "a calculated one from the Open Quantum Materials Database"}, "values": {"sites": {"La": {"Vzz_1e21_V_per_m2": 6.05, "asymmetry": 0.76, "isotope": "139La", "quadrupole_coupling_size_MHz": 30.2, "highest_NQR_line_MHz": 6.06}, "Rh": {"Vzz_1e21_V_per_m2": 2.99, "asymmetry": 0.0}, "Pd": {"Vzz_1e21_V_per_m2": 19.4, "asymmetry": 0.0, "isotope": "105Pd", "quadrupole_coupling_size_MHz": 310, "highest_NQR_line_MHz": 93.1}, "Pt": {"Vzz_1e21_V_per_m2": 45.4, "asymmetry": 0.0, "Vzz_axis": "along c"}, "Sn": {"Vzz_1e21_V_per_m2": 10.4, "asymmetry": 0.97}}}, "ground_state": {"method": "r²SCAN", "program": "our DFT code", "energy_above_hull_meV_per_atom": 0, "magnetic_order": "none"}, "notes_on_the_results": {"notes": ["By Löwdin's projections in our DFT code, Pt's d orbitals hold 9.00 electrons, and dxy + dx²−y² − (dxz + dyz)/2 − dz² is +0.04, with z along the axis of Vzz. These counts move charge from anions to cations, so they compare only between sites with like neighbours, and to about 0.03 electron. A positive imbalance makes Vzz more positive, but uneven p orbitals, which aren't counted, often outweigh it.", "The gradient at Pd and Pt is what is left of large parts that cancel. In our repeats of gradients over 0.3 × 10²¹ V/m² that passed our other checks, our DFT code's and VASP's sizes differed by over a quarter at 3 of 36 sites of Pd.", "At La, Rh, Pd and Sn, a coarser mesh of k-points may change the gradient by up to a quarter, or by 0.04 × 10²¹ V/m² where it is small.", "Where the asymmetry is near 1, Vzz's sign and axis say little."]}, "run_times": {"this_property": ["Our DFT code, r²SCAN single point with electric field gradients (9 atoms, 2,420 k-points): 6.8 min on 4 vCPUs (Intel Xeon).", "Our DFT code, r²SCAN single point with electric field gradients on a coarser k-mesh as a check (9 atoms, 1,125 k-points): 87 s on 4 vCPUs (Intel Xeon).", "Our DFT code, r²SCAN single point (9 atoms, 588 k-points): 51 s on 4 vCPUs (AMD EPYC).", "Together these used 36 vCPU-minutes."]}}